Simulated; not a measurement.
{"material": "amorphous SiO₂/largely crystalline HfO₂ with an oxide layer of 75% Na and 25% Dy", "family": "dipole layers between amorphous silica and largely crystalline hafnia", "design": {"dopant": "Na", "codopant": "Dy", "share": 25}, "added_cations_1e14_per_cm2": {"Dy": 1.81, "Na": 5.44}, "method": "Learned potentials made this structure. NEP89 quenched the two films, and PET-MAD relaxed them, and then, with every mass set to 25 u, melted the middle of the stack at 5000 K, held it at 3200 K for 4.5 ps, cooled it to 1400 K in 9 ps and then to 100 K, and relaxed it. r²SCAN in our DFT code at 500 eV (PAW, Γ point, dipole correction) then relaxed it for up to 12 steps, towards 0.12 eV/Å. Atoms tagged 0 stayed where the potentials put them, and those tagged 2 moved as one body. The undoped stacks' and crystalline oxides' values were calculated beforehand in our DFT code, with the same PAW files. A threshold shift is the vacuum step of a blank, which is the same stack with a layer of HfO₂, less this stack's. The learned potential is poor for open 4f shells, so it melted Y in place of Dy, and only the DFT relaxation tells the two apart. There Dy is trivalent, with its 4f electrons held in the core, so their levels are left out of the gap.", "check_against_measurements": "This method missed its check: for six elements, differences between mean shifts were 0.32 V off, where 0.25 was allowed and predicting no change gives 0.44. That supports a large change's direction, and not its size. The other quantities are unchecked. Measured with Dy alone, in other stacks: about −0.25 V from a 1 nm cap, of which an unknown share reached the interface (Van Elshocht et al., Journal of Vacuum Science and Technology B 27, 209, 2009). No measured shift was compared for Na.", "limits": "There is no silicon channel, gate metal or fixed charge, and the layer was put at the interface by hand. The potentials have no explicit long-range electrostatics. PET-MAD's energies favour large dipoles more than r²SCAN's do, so it probably exaggerates differences between layers. The slab's free faces can set its gap. The melt's height is fixed by an assumed volume for each oxide, which the added thickness mostly repeats.", "note": "This is one small glass. Its step scatters from glass to glass by 0.6 to 1.2 V, depending on the layer, so only the mean of many is a prediction. A state's shares are as our DFT code divides it among the atoms, and another division would give other shares.", "caution": "Some of these results are doubtful; see the notes after them.", "zero_of_the_shifts": "The blank only adds HfO₂ to HfO₂, which should shift nothing, yet its vacuum step lies 0.26 ± 0.05 V from that of the stack with no layer, for an unknown cause. So the zero of these shifts is unsure by about that much, and those from the blank were mostly more negative than the measured ones.", "threshold_shift_of_all_cells_V": {"mean": -1.34, "standard_error": 0.082, "cells": 127, "mean_from_the_stack_with_no_layer": -1.087}, "r2SCAN": {"vacuum_step_hafnia_less_silica_eV": -0.126, "slab_gap_eV": 4.199, "highest_filled_state_shares": {"O": 0.95, "Si": 0.0, "Hf": 0.04, "Dy": 0.0, "Na": 0.0}, "lowest_empty_state_shares": {"O": 0.67, "Si": 0.18, "Hf": 0.03, "Dy": 0.05, "Na": 0.08}, "threshold_shift_V": -1.169, "largest_force_left_eV_per_angstrom": 0.102, "dopants": {"Dy": {"effective_coordination_number": 4.29, "oxygen_bond_angstrom": 2.18, "share_of_its_oxygens_on_Si": 0.56, "share_of_its_oxygens_on_Hf": 0.56}, "Na": {"effective_coordination_number": 4.85, "oxygen_bond_angstrom": 2.381, "share_of_its_oxygens_on_Si": 0.63, "share_of_its_oxygens_on_Hf": 0.52}}, "Si_O_Si_bridges": 43, "oxygens_on_one_Si": 10, "O_O_bonds": 0}, "structure_from_the_learned_potentials": {"cell_angstrom": [10.5, 10.5, 28.0], "elements": "O O Si O O O O Si O O O Si O O O Si O Si Si O O O O O O O Si O Si Si O O O Si O O Si O Si O Si O O O O Si O O Si O Si O O O O Si O O Si O O Si Si O O Si Si O Si Si O O O O Hf O O O O O O O O O Hf Hf O Hf Hf O O Hf O Hf O O O Hf O Hf Hf O O O O O O Hf Hf O O O Hf Hf O O Hf O Hf O O Hf O O O Hf O O O O Hf Hf O Hf O O O Hf O O O O Hf Hf Dy Na O O Na O O Na O Na O Na Dy Na", "tags": "10001001100001100100101100100110101011111001100111110011100001001111001122121112221222121112211211212121222122111212121122221221111222112111212111111111111111", "positions_angstrom": [[6.49, 9.357, 9.864], [10.329, 9.98, 5.516], [3.38, 1.358, 6.219], [6.757, 5.049, 8.413], [0.916, 9.447, 9.934], [6.169, 8.656, 5.716], [4.841, 9.188, 7.898], [4.038, 9.166, 11.923], [6.433, 3.815, 10.911], [3.032, 5.545, 5.291], [8.821, 7.913, 5.592], [7.364, 7.682, 6.259], [7.902, 3.769, 6.444], [7.473, 7.219, 10.606], [3.214, 2.012, 10.463], [0.332, 0.782, 6.334], [10.494, 8.426, 7.624], [4.193, 2.105, 9.195], [10.331, 9.633, 8.714], [9.469, 2.91, 8.44], [8.867, 5.618, 13.86], [4.723, 3.605, 9.04], [5.181, 6.001, 10.215], [5.438, 1.07, 9.316], [10.488, 4.592, 6.736], [1.016, 7.548, 5.325], [10.239, 3.522, 9.806], [3.54, 8.05, 5.953], [9.413, 3.357, 6.88], [6.025, 6.767, 11.371], [0.047, 8.839, 12.365], [0.295, 0.471, 7.938], [0.621, 2.272, 10.386], [10.304, 8.426, 5.994], [2.533, 8.552, 11.998], [1.853, 0.997, 5.899], [1.266, 9.468, 11.515], [8.496, 8.175, 13.624], [3.102, 3.578, 13.719], [4.503, 3.627, 12.824], [1.87, 1.971, 11.356], [9.912, 2.078, 6.012], [6.963, 6.157, 5.956], [9.469, 4.13, 11.073], [0.801, 4.654, 9.208], [3.625, 4.202, 6.057], [1.872, 6.428, 7.456], [4.4, 10.205, 13.078], [7.628, 8.357, 9.38], [4.007, 9.707, 10.382], [5.806, 4.602, 9.637], [1.607, 0.492, 11.996], [3.558, 1.579, 7.826], [3.666, 2.724, 5.368], [6.221, 5.71, 12.6], [5.142, 9.979, 9.283], [5.23, 8.018, 11.997], [4.324, 0.111, 5.752], [2.386, 6.914, 5.973], [5.187, 4.408, 6.425], [7.48, 7.823, 7.859], [9.585, 9.436, 13.588], [4.714, 9.126, 6.297], [2.556, 3.998, 7.281], [8.892, 0.304, 13.167], [8.386, 6.919, 14.728], [6.029, 4.04, 12.493], [3.212, 2.424, 14.894], [6.7, 4.818, 6.802], [1.29, 4.928, 7.692], [10.32, 9.558, 15.032], [8.934, 9.305, 9.464], [6.521, 5.665, 22.645], [1.271, 8.419, 20.884], [2.995, 3.283, 17.231], [1.263, 5.691, 20.693], [8.322, 9.487, 17.128], [1.431, 9.863, 17.099], [6.502, 1.836, 18.986], [4.775, 8.421, 20.872], [4.774, 0.446, 20.687], [6.522, 0.415, 22.64], [8.083, 1.937, 17.03], [3.019, 5.666, 22.638], [10.024, 9.539, 21.182], [8.269, 1.702, 22.277], [1.462, 7.322, 16.962], [8.27, 6.951, 22.274], [1.249, 0.74, 18.574], [3.012, 4.522, 18.928], [8.226, 4.501, 17.119], [4.771, 1.704, 22.271], [4.77, 3.17, 20.882], [4.796, 0.684, 18.588], [6.494, 4.58, 19.088], [10.021, 8.104, 22.709], [3.058, 7.036, 18.947], [8.26, 0.526, 18.552], [6.519, 8.106, 22.696], [4.843, 5.978, 18.502], [4.771, 6.956, 22.266], [6.924, 7.129, 15.421], [6.519, 2.856, 22.706], [4.964, 2.015, 16.907], [1.267, 3.167, 20.881], [10.018, 5.662, 22.645], [8.277, 8.416, 20.884], [10.225, 8.628, 17.019], [10.016, 4.286, 21.174], [10.018, 2.854, 22.702], [9.956, 7.094, 18.52], [10.061, 4.551, 19.022], [8.343, 5.885, 18.591], [3.018, 4.287, 21.174], [10.081, 9.805, 18.976], [3.024, 8.105, 22.695], [2.997, 8.501, 17.565], [10.024, 0.413, 22.653], [9.993, 3.214, 17.13], [4.43, 9.925, 16.906], [3.018, 2.855, 22.701], [3.024, 9.538, 21.17], [8.276, 0.44, 20.696], [4.772, 5.691, 20.689], [6.704, 7.03, 18.302], [1.269, 1.702, 22.273], [3.025, 0.414, 22.638], [1.315, 2.073, 16.988], [3.065, 9.828, 19.107], [6.4, 9.786, 18.832], [6.554, 3.239, 17.545], [6.521, 4.287, 21.176], [8.267, 3.162, 20.882], [1.268, 6.953, 22.273], [9.964, 1.79, 18.657], [9.925, 2.897, 15.15], [8.268, 5.69, 20.692], [1.252, 5.903, 18.541], [4.848, 4.551, 17.041], [3.083, 1.859, 18.701], [1.266, 0.444, 20.692], [4.605, 7.395, 16.918], [6.528, 9.539, 21.171], [6.377, 8.652, 16.777], [4.684, 0.663, 15.069], [4.867, 5.96, 15.048], [2.814, 4.982, 14.366], [7.008, 3.241, 13.458], [0.963, 5.915, 15.162], [6.433, 9.993, 15.267], [1.242, 4.555, 17.018], [9.425, 6.597, 11.792], [9.483, 7.088, 15.899], [8.34, 0.745, 15.257], [1.955, 3.0, 12.618], [1.027, 1.165, 14.898], [9.115, 3.548, 13.282], [6.814, 9.701, 12.972]]}, "structure_after_r2SCAN": {"cell_angstrom": [10.5, 10.5, 28.0], "elements": "O O Si O O O O Si O O O Si O O O Si O Si Si O O O O O O O Si O Si Si O O O Si O O Si O Si O Si O O O O Si O O Si O Si O O O O Si O O Si O O Si Si O O Si Si O Si Si O O O O Hf O O O O O O O O O Hf Hf O Hf Hf O O Hf O Hf O O O Hf O Hf Hf O O O O O O Hf Hf O O O Hf Hf O O Hf O Hf O O Hf O O O Hf O O O O Hf Hf O Hf O O O Hf O O O O Hf Hf Dy Na O O Na O O Na O Na O Na Dy Na", "tags": "10001001100001100100101100100110101011111001100111110011100001001111001122121112221222121112211211212121222122111212121122221221111222112111212111111111111111", "positions_angstrom": [[6.515, 9.387, 9.852], [10.329, 9.98, 5.516], [3.38, 1.358, 6.219], [6.757, 5.049, 8.413], [1.001, 9.438, 9.837], [6.169, 8.656, 5.716], [4.841, 9.188, 7.898], [4.061, 9.178, 11.85], [6.521, 3.835, 10.866], [3.032, 5.545, 5.291], [8.821, 7.913, 5.592], [7.364, 7.682, 6.259], [7.902, 3.769, 6.444], [7.452, 7.201, 10.57], [3.188, 1.97, 10.41], [0.332, 0.782, 6.334], [10.494, 8.426, 7.624], [4.199, 2.104, 9.188], [10.331, 9.633, 8.714], [9.469, 2.91, 8.44], [8.835, 5.71, 13.602], [4.723, 3.605, 9.04], [5.162, 5.991, 10.196], [5.454, 1.081, 9.305], [10.488, 4.592, 6.736], [1.016, 7.548, 5.325], [10.251, 3.52, 9.774], [3.54, 8.05, 5.953], [9.413, 3.357, 6.88], [6.012, 6.76, 11.349], [0.068, 8.77, 12.158], [0.295, 0.471, 7.938], [0.583, 2.241, 10.336], [10.304, 8.426, 5.994], [2.572, 8.548, 11.964], [1.853, 0.997, 5.899], [1.319, 9.444, 11.422], [8.478, 8.266, 13.33], [3.097, 3.738, 13.454], [4.473, 3.582, 12.536], [1.841, 1.945, 11.287], [9.912, 2.078, 6.012], [6.963, 6.157, 5.956], [9.471, 4.195, 10.981], [0.83, 4.642, 9.202], [3.625, 4.202, 6.057], [1.872, 6.428, 7.456], [4.442, 10.317, 12.882], [7.631, 8.354, 9.38], [3.997, 9.67, 10.298], [5.809, 4.603, 9.629], [1.603, 0.471, 11.937], [3.558, 1.579, 7.826], [3.666, 2.724, 5.368], [6.167, 5.692, 12.572], [5.162, 9.991, 9.261], [5.238, 8.026, 11.959], [4.324, 0.111, 5.752], [2.386, 6.914, 5.973], [5.187, 4.408, 6.425], [7.48, 7.823, 7.859], [9.578, 9.501, 13.273], [4.714, 9.126, 6.297], [2.556, 3.998, 7.281], [8.928, 0.354, 12.758], [8.404, 7.034, 14.453], [6.006, 4.031, 12.419], [3.286, 2.712, 14.715], [6.7, 4.818, 6.802], [1.29, 4.928, 7.692], [10.334, 9.698, 14.689], [8.954, 9.28, 9.476], [6.665, 5.845, 22.216], [1.415, 8.599, 20.456], [3.127, 3.456, 16.853], [1.407, 5.871, 20.264], [8.436, 9.656, 16.764], [1.551, 10.059, 16.655], [6.652, 2.024, 18.583], [4.919, 8.601, 20.444], [4.917, 0.626, 20.259], [6.665, 0.595, 22.212], [8.226, 2.118, 16.633], [3.162, 5.846, 22.21], [10.168, 9.719, 20.753], [8.413, 1.882, 21.848], [1.576, 7.508, 16.541], [8.414, 7.13, 21.846], [1.392, 0.904, 18.169], [3.16, 4.728, 18.523], [8.369, 4.686, 16.693], [4.915, 1.883, 21.842], [4.914, 3.349, 20.453], [4.932, 0.883, 18.185], [6.642, 4.776, 18.659], [10.165, 8.283, 22.28], [3.175, 7.236, 18.527], [8.386, 0.719, 18.146], [6.663, 8.286, 22.268], [4.97, 6.168, 18.089], [4.915, 7.136, 21.837], [6.951, 7.267, 15.117], [6.663, 3.036, 22.277], [5.12, 2.221, 16.542], [1.411, 3.346, 20.453], [10.162, 5.842, 22.216], [8.421, 8.596, 20.455], [10.337, 8.804, 16.66], [10.16, 4.465, 20.746], [10.161, 3.034, 22.273], [10.106, 7.273, 18.156], [10.199, 4.724, 18.587], [8.478, 6.082, 18.16], [3.161, 4.467, 20.746], [10.234, 9.978, 18.55], [3.168, 8.285, 22.267], [3.113, 8.693, 17.138], [10.168, 0.593, 22.225], [10.133, 3.378, 16.793], [4.555, 10.144, 16.476], [3.162, 3.035, 22.273], [3.168, 9.718, 20.742], [8.42, 0.62, 20.268], [4.916, 5.87, 20.26], [6.839, 7.226, 17.915], [1.413, 1.882, 21.845], [3.169, 0.594, 22.21], [1.428, 2.259, 16.646], [3.193, 10.014, 18.676], [6.509, 9.966, 18.412], [6.703, 3.436, 17.137], [6.665, 4.467, 20.747], [8.411, 3.342, 20.453], [1.412, 7.132, 21.844], [10.086, 1.958, 18.289], [10.073, 2.992, 14.804], [8.412, 5.87, 20.264], [1.396, 6.088, 18.121], [4.974, 4.757, 16.621], [3.225, 2.039, 18.31], [1.41, 0.624, 20.264], [4.725, 7.601, 16.536], [6.671, 9.718, 20.742], [6.479, 8.858, 16.417], [4.916, 0.941, 14.721], [4.885, 6.2, 14.689], [2.855, 5.232, 13.864], [6.913, 3.214, 13.447], [1.029, 6.115, 14.78], [6.596, 10.19, 14.896], [1.393, 4.741, 16.597], [9.532, 6.602, 11.583], [9.527, 7.224, 15.593], [8.516, 0.87, 14.906], [1.926, 3.019, 12.493], [1.157, 1.238, 14.607], [9.042, 3.638, 13.117], [6.869, 9.832, 12.629]]}, "notes_on_the_results": {"known_limit": "Where our DFT code holds a lanthanide's 4f shell in the core, it uses pslibrary's PAW files with an added f projector. That projector was set by agreement with VASP, so a repeat in VASP isn't wholly independent. "}, "run_times": ["melt and quench of 2 cells with the learned potential PET-MAD, 64 runs (158 atoms): 2,603 to 5,170 s each on 4 vCPUs (AMD EPYC, Intel Xeon).", "r²SCAN relaxation in our DFT code, 127 runs (158 atoms): 119 to 779 s each on 16 vCPUs (AMD EPYC, Intel Xeon).", "HSE06 single point in our DFT code, 4 runs (158 atoms): 431 to 1,361 s each on 16 vCPUs (AMD EPYC, Intel Xeon)."]}